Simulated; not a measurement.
{"formula": "U3Ir3Sb4", "space_group": "I-43d", "property": "Mössbauer parameters", "of": {"nucleus": "121Sb"}, "method": {"name": "r²SCAN", "program": "dft", "known_error": "In our tests its isomer shifts missed 16 measured ones by 0.5 mm/s on average, and its quadrupole couplings missed 83 measured ones of various elements, three of them Sb's, by 10% in the median."}, "notes": ["The parameters are for atoms at rest. Velocities are for the γ ray of 37.13 keV. The coupling is eQVzz, for the ground level's tabulated quadrupole moment Q of −543 mb (Stone, IAEA, INDC(NDS)-0833, 2021).", "The hyperfine field rests on the calculated magnetic order, leaves out its orbital and dipolar parts, and isn't given as a value. At Sb in Pd₂MnSb it was 15% too large (Phys. Rev. C 13, OSTI 7362589).", "The isomer shift is against InSb, from the density at the nucleus by a straight line that is fitted to the measured shifts of 16 sites. In our tests that line put InSb itself at +0.47 mm/s, and not at zero. How well it ranks similar crystals hasn't been tested.", "Spin–orbit coupling is left out, which can move the gradients at and beside U, Ir and Sb. In our tests it moved some heavy elements' by next to nothing, and Bi's in Bi₂Se₃ by over half.", "The gradients are those of the magnetic state, whose order, uneven filling of the orbitals or slight distortion can give a site a gradient or an asymmetry that the structure's symmetry forbids.", "The remaining notes are on the crystal's structure and ground state.", "A partly filled 5f shell has several states in r²SCAN, and a calculation can end in one that is up to 0.1 eV per atom above the lowest, with another gap and another ranking of the magnetic orders. In our tests, r²SCAN's volumes for metals with moments on uranium ran from 4% too small to 7% too large.", "DFT can miss strong correlation in the 5f bands of uranium, so the real states at the Fermi level may be quite different.", "r²SCAN can give a metal moments that are too large, or that the real one lacks, and can choose the wrong order."], "caution": "The crystal's structure or ground state is in some doubt; see the notes after the results.", "values": {"sites": {"Sb": {"isomer_shift_mm_per_s": 1.14, "quadrupole_coupling_mm_per_s": 3.08, "Vzz_1e21_V_per_m2": -7.02, "asymmetry": 0.13, "contact_hyperfine_field_T": null}}}, "structure": {"cell": {"a": 9.683}, "sites": [["U", "12a", 0.375, 0, 0.25], ["Ir", "12b", 0.875, 0, 0.25], ["Sb", "16c", 0.0835, 0.0835, 0.0835]], "relaxed_in": "r²SCAN", "starting_structure": "a calculated one from the Materials Project"}, "ground_state": {"method": "r²SCAN", "program": "dft", "energy_above_hull_meV_per_atom": 0, "magnetic_order": "ferrimagnetic", "kind_of_order_is_decided_in_this_method": false}, "notes_on_the_results": {"notes": ["At Sb the calculation gives a contact hyperfine field of −4.8 T, counted as positive along the crystal's net spin moment.", "By Löwdin's projections, Sb's valence shell holds 1.50 s and 3.34 p electrons, of which the p orbital along the axis of Vzz holds 1.16 electrons, and the two across it 1.09 each on average. These counts move charge from anions to cations, so they compare only between sites with like neighbours, and to about 0.03 electron. In our tests an imbalance of under 0.2 electron followed the gradient poorly. In a few test crystals an s electron was worth about −19 mm/s of shift, and a p electron +1.", "The remaining notes are on the crystal's structure and ground state.", "The ground state's moments on uranium are the spins alone, without the orbital moments that spin–orbit coupling brings. The real moments on uranium, and their order, may be quite different, and in many such metals they vanish.", "The magnetic order is undecided, since the lowest states are too close to rank with confidence.", "A distortion to a lower symmetry strains the crystal by up to 0.4% and shifts atoms by up to 0.04 Å, which is averaged out in the structure that is given.", "Spin–orbit coupling takes the ground state's density of states at the Fermi level from 0.85 to 0.62 per eV per atom. So large a change may come from a sharp peak, and is then unreliable."]}, "run_times": {"this_property": ["r²SCAN single point with electric field gradients, 2 runs (20 atoms, spin-polarised): 5.9 min (192 k-points) and 13 min (500 k-points) on 16 vCPUs (AMD EPYC).", "r²SCAN single point (20 atoms, 6×6×6 k-mesh, spin-polarised): 7.2 min on 16 vCPUs (AMD EPYC).", "Together these used 7.0 vCPU-hours."]}}